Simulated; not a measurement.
{"formula": "Sr2Ni4SnAs3", "space_group": "P-4m2", "property": "orbital make-up of the electronic states", "method": {"name": "r²SCAN, with Löwdin's projections of the states", "program": "our DFT code", "known_error": "In our tests on 61 crystals, our DFT code and VASP agreed within 0.05 eV on a centre and 1 point on a share nine times in ten, but another choice of orbitals often changes a share by 10 to 60% of itself, and typically moves a centre by 0.1 eV, or by 0.3 for an early metal's d and 0.7 for a metal's p."}, "notes": ["Our DFT code projects the states on free atoms' orbitals, made orthogonal by Löwdin's method, and our own script averages over energy, so counts and shares are approximate.", "A shell's centre is the mean energy of the middle 80% of its filled states, over all its element's atoms, and its marks are the means around their 10% and 90% points. Its count includes its share of the bonds, so a formally empty shell has one too.", "Energies are from the Fermi level, and states are counted down to −12 eV, or −17 for Sn 5s, Sn 5p, As 4s and As 4p. A shell may have gaps between its marks, so its centre is a mean and needn't be a level. Weight in a distant band can pull a mark far out, and the centre too.", "Densities of states are of both spins, and are converged to about 5%, except beside narrow peaks and in dips. Those at the Fermi level are averaged over about 0.1 eV, so beside a steep edge they take in its tail.", "The rest of the states lies in shells that aren't named, such as most elements' outer s, or in no orbital, as between the atoms. Most metals' empty p shells aren't projected on, so their neighbours' counts and shares take in part of that weight.", "The empty d shell of Sr is projected on for the shares, and not for the counts.", "The d shell of Sr is wide enough to take in part of the neighbours' states, so its weight at the Fermi level can be too high.", "These states are calculated without spin–orbit coupling, which would split Sn 5p."], "structure": {"cell": {"a": 4.249, "c": 9.935}, "sites": [["Sr", "2g", 0, 0.5, 0.2378], ["Ni", "1a", 0, 0, 0], ["Ni", "1b", 0.5, 0.5, 0], ["Ni", "2g", 0, 0.5, 0.6358], ["Sn", "1c", 0.5, 0.5, 0.5], ["As", "1d", 0, 0, 0.5], ["As", "2g", 0, 0.5, 0.879]], "relaxed_in": "r²SCAN", "starting_structure": "a calculated one from the Alexandria database"}, "values": {"filled_shells": {"Ni 3d": {"electrons_per_atom": 9.0, "centre_eV": -1.8, "lower_mark_eV": -3.4, "upper_mark_eV": -0.7}, "Sn 5s": {"electrons_per_atom": 1.5, "centre_eV": -7.69, "lower_mark_eV": -10.2, "upper_mark_eV": -2.7}, "Sn 5p": {"electrons_per_atom": 2.9, "centre_eV": -3.34, "lower_mark_eV": null, "upper_mark_eV": -0.7}, "As 4s": {"electrons_per_atom": 1.7, "centre_eV": -11.58, "lower_mark_eV": -12.4, "upper_mark_eV": -7.3}, "As 4p": {"electrons_per_atom": 4.1, "centre_eV": -3.82, "lower_mark_eV": -5.7, "upper_mark_eV": -1.1}}, "states_at_the_fermi_level_per_eV_per_atom": 0.58, "mean_states_per_eV_per_atom_in_ranges_from_the_fermi_level": {"−1.5 to 0 eV": 1.0, "−0.3 to 0 eV": 0.69, "0 to 0.3 eV": 0.54, "0 to 1.5 eV": 0.37}, "shares_at_the_fermi_level_percent": {"Ni 3d": 52, "As 4p": 22, "Sr 4d": 12, "Sn 5p": 5, "As 4s": 2, "Sn 5s": 1, "the rest": 6}, "states_at_the_fermi_level_per_eV_per_atom_of_its_element": {"Sr 4d": 0.35, "Ni 3d": 0.75, "Sn 5s": 0.082, "Sn 5p": 0.31, "As 4s": 0.042, "As 4p": 0.42}}, "ground_state": {"method": "r²SCAN", "program": "our DFT code", "energy_above_hull_meV_per_atom": 79, "magnetic_order": "none"}, "notes_on_the_results": {"notes": ["Part of Sn 5p lies far down, among the s bands, which pull its lower mark down to −8.1 eV, so that isn't given as a value.", "Within 1.5 eV of the Fermi level the density of states, per eV and atom and averaged over about 0.1 eV, is highest (2.51) at the lower end of that range. Within 1.5 eV of the Fermi level it is lowest (0.18) at the upper end of that range."]}, "run_times": {"this_property": ["Our DFT code, r²SCAN single point with density of states, 2 runs (10 atoms, 324 k-points, 1,792-point k-mesh for the density of states): 58 to 68 s each on 16 vCPUs (Intel Xeon).", "Of these, the runs added for the analysis of the shells (methods run: r²SCAN) used 18 vCPU-minutes.", "Of these, the runs added for the analysis of the Fermi level (methods run: r²SCAN) used 15 vCPU-minutes.", "A calculation may also rest on runs that weren't added for it."]}}